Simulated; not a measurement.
{"formula": "LiPbClF2", "space_group": "Cmcm", "property": "electric field gradients and quadrupole couplings", "method": {"name": "r²SCAN", "program": "dft", "known_error": "In our tests on 74 crystals, 83 quadrupole couplings of various elements lay typically 10% from the measured ones, and within 25% four times in five, though small ones can be far off."}, "notes": ["The gradients are for atoms at rest. Vzz is the tensor's principal value of largest size. A coupling is the size of eQVzz/h, for the isotope's tabulated quadrupole moment Q (Stone, IAEA, INDC(NDS)-0833, 2021).", "Spin–orbit coupling is left out, which can move the gradients at and beside Pb. In our tests it moved some heavy elements' by next to nothing, and Bi's in Bi₂Se₃ by over half.", "We haven't compared a gradient at Pb with measurement, so the known error doesn't cover it.", "The remaining notes are on the crystal's structure and ground state.", "Without spin–orbit coupling, the gap in r²SCAN of a halide of Tl or Pb is typically about 10% too narrow.", "With spin–orbit coupling a gap in r²SCAN is usually too narrow, so it needn't be nearer the real one than the gap without."], "values": {"sites": {"Li": {"Vzz_1e21_V_per_m2": 0.33, "asymmetry": 0.06, "isotope": "7Li", "quadrupole_coupling_size_MHz": 0.317, "highest_NQR_line_MHz": 0.159}, "Pb": {"Vzz_1e21_V_per_m2": -2.11, "asymmetry": 0.7}, "Cl": {"Vzz_1e21_V_per_m2": -1.16, "asymmetry": 0.35, "Vzz_axis": "along b (towards a neighbouring Li)", "isotope": "35Cl", "quadrupole_coupling_size_MHz": 2.3, "highest_NQR_line_MHz": 1.17}, "F": {"Vzz_1e21_V_per_m2": -3.12, "asymmetry": 0.71}}}, "structure": {"cell": {"a": 5.54, "b": 11.818, "c": 5.396}, "sites": [["Li", "4c", 0, 0.0196, 0.25], ["Pb", "4c", 0, 0.3741, 0.25], ["Cl", "4c", 0, 0.7584, 0.25], ["F", "8e", 0.2416, 0, 0]], "relaxed_in": "r²SCAN", "starting_structure": "a calculated one from the Open Quantum Materials Database"}, "ground_state": {"method": "r²SCAN", "program": "dft", "energy_above_hull_meV_per_atom": 63, "magnetic_order": "none"}, "notes_on_the_results": {"notes": ["By Löwdin's projections, Cl's p orbital along the axis of Vzz holds 1.87 electrons, and the two across it 1.84 each on average. These counts move charge from anions to cations, so they compare only between sites with like neighbours, and to about 0.03 electron. In our tests an imbalance of under 0.2 electron followed the gradient poorly."]}, "run_times": {"this_property": ["r²SCAN single point with electric field gradients (10 atoms, 240 k-points): 21 s on 4 vCPUs (Intel Xeon).", "r²SCAN single point (10 atoms, 240 k-points): 20 s on 4 vCPUs (Intel Xeon).", "Together these used 2.7 vCPU-minutes."]}}